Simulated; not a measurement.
{"conductor": "Ag (fcc)", "boundary": "Σ7 (111) twist boundary", "disorientation_deg": 38.2, "series": ["The resistance of grain boundaries in Ag (fcc): twist on (111)", "The resistance of the Σ7 (111) twist boundary in cubic conductors"], "method": "Landauer transmission at zero bias between two semi-infinite perfect crystals, from plane-wave PAW DFT in our DFT code, in r²SCAN, PBEsol and LAK (the meta-GGA of Lebeda, Aschebrock and Kümmel), all on one structure. The junction's potential comes from a slab of 147 atoms, with about 15 Å or more of each crystal, k-points that span 38 Å or more, a Gaussian smearing of 0.1 eV and no search for lower electronic states. Each crystal's potential comes from a bulk run of its own. The plane waves fade out smoothly around 420 eV in r²SCAN, 330 eV in PBEsol and 570 eV in LAK. The conductance per area, G, is averaged over the electrons' energies at 300 K, with the atoms at rest, and is summed over 1,559 inequivalent k-points in r²SCAN, which the program refined. With G₁ and G₂ the perfect crystals' ballistic conductances, the specific resistance is 1/G − (1/G₁ + 1/G₂)/2, a formula that takes the arriving electrons' directions to be randomised. 1 fΩ m² is 10⁻¹⁵ Ω m². In r²SCAN, PBEsol and LAK we left out the program's second self-consistent run, at 300 K and on refined k-points.", "structure_found_by": "The clean boundary is flat, ordered and at 0 K. 1,300 trials on interatomic potentials, ranked by the learned potential PET-MAD, proposed its forms. r²SCAN relaxed the best in a periodic bicrystal, whose boundaries are about 16 Å apart, and this is the lowest that ended soundly, or the simplest that ties with it. It was then set between two perfect crystals at r²SCAN's lattice, which were held at the offset of that bicrystal's grains, and r²SCAN relaxed the 21 Å between them again, in a slab with about 7 Å or more of each.", "tests": "On 15 ordered grain boundaries in 11 conductors, 25 Å of each crystal in the slab changed the resistance by at most 0.5%. Relaxing a region about 10 Å thicker around each of those boundaries changed its resistance by at most 2%. As a second code, SIESTA with TBtrans repeated 200 of our smaller ordered boundaries in PBEsol, on the same structures and by the same formula. Of those, 95 had a guest, and 183 were drawn at random. It gave no result on 2 more. Our DFT code's whole resistance differed from SIESTA's by a median 1.3%, and by at most 20%.", "lab_check": "This method missed its lab check. As a share of what measured polycrystals show for each boundary crossed, which is itself uncertain by up to twofold, the median resistance of clean coincidence boundaries was about 90% in Al, 20% in Cu and 20% in Ni. Against less certain measurements it was about 50% in Au and 80% in Mo. Aluminium's coherent twin resisted 9 times as much as in its one measurement, in each of two programs. Earlier studies by this method missed too, as real boundaries in bulk metals resisted more than the calculated ones.", "results": {"r²SCAN": {"specific_resistance_fOhm_m2": 0.0883, "conductance_per_fOhm_m2": 0.8043, "perfect_crystal's_ballistic_conductance_per_fOhm_m2": 0.866, "percent_of_channels_reflected": 7.1, "percent_that_must_reflect_for_want_of_a_channel_at_the_same_wavevector_of_this_cell": 3.0, "program's_estimate_of_the_k_sum's_error_in_the_conductance_percent": 0.4}, "PBEsol": {"specific_resistance_fOhm_m2": 0.0993, "conductance_per_fOhm_m2": 0.7936, "perfect_crystal's_ballistic_conductance_per_fOhm_m2": 0.861, "percent_of_channels_reflected": 7.88, "percent_that_must_reflect_for_want_of_a_channel_at_the_same_wavevector_of_this_cell": 3.0, "program's_estimate_of_the_k_sum's_error_in_the_conductance_percent": 0.5}, "LAK": {"specific_resistance_fOhm_m2": 0.0825, "conductance_per_fOhm_m2": 0.81, "perfect_crystal's_ballistic_conductance_per_fOhm_m2": 0.868, "percent_of_channels_reflected": 6.69, "percent_that_must_reflect_for_want_of_a_channel_at_the_same_wavevector_of_this_cell": 3.0, "program's_estimate_of_the_k_sum's_error_in_the_conductance_percent": 0.1}}, "range_across_methods_as_percent_of_their_mean": 18.6, "resistivity_that_one_such_boundary_across_a_line_every_10_nm_would_add_uOhm_cm": {"r²SCAN": 0.883, "PBEsol": 0.993, "LAK": 0.825}, "copper_calculated_likewise": {"boundary": "Σ7 (111) twist boundary", "specific_resistance_fOhm_m2": {"r²SCAN": 0.103, "PBEsol": 0.105, "LAK": 0.103}, "this_boundary's_over_that": {"r²SCAN": 0.86, "PBEsol": 0.95, "LAK": 0.8}}, "the_boundary": {"about": "In r²SCAN, for the clean boundary in the periodic bicrystal. A bond joins atoms within 3.5 Å. An atom is disturbed if its neighbours lie, as a root mean square, over a tenth of the shortest bond from their places in either grain. So small an energy is sensitive to the k-points. ", "lattice_constants_A": [4.105, 4.105, 4.105], "energy_J_m2": 0.211, "excess_volume_A3_per_A2": 0.15, "repeat's_area_A2": 51.1, "the_boundary's_plane_is": "no mirror or glide plane", "disturbed_atoms_per_nm2": 27.4, "net_bonds_missing_per_nm2": 7.8, "shortest_distances_A": {"bicrystal": {"Ag–Ag": 2.7}, "bulk": {"Ag–Ag": 2.9}}}, "its_electrons": {"method": "r²SCAN", "percent_reflected_at_0.15_eV_below_the_Fermi_level_at_it_and_0.15_eV_above": [7.2, 7.1, 6.6], "least_and_most_Bader_charge_e": {"between_the_crystals": {"Ag": [-0.01, 0.0]}, "in_the_lower_crystal": {"Ag": 0.0}}}, "structure": {"repeat_in_the_plane_A": [[7.6798, 0.0, 0.0], [3.8399, 6.6509, 0.0]], "lower_crystal": {"fills_the_heights_below_A": 3.641, "vectors_A": [[0.5486, -2.8504, 0.0], [2.7428, -0.9501, 0.0], [1.0971, -1.2668, 2.3701]], "atoms_A": [["Ag", 6.857, 4.276, 7.196]]}, "atoms_between_A": [["Ag", 5.76, 5.546, 4.821], ["Ag", 8.502, 4.595, 4.821], ["Ag", 3.565, 3.645, 4.822], ["Ag", 6.308, 2.695, 4.822], ["Ag", 1.371, 1.746, 4.822], ["Ag", 4.114, 0.795, 4.821], ["Ag", 10.697, 6.495, 4.822], ["Ag", 6.856, 4.28, 7.196], ["Ag", 9.052, 6.182, 7.194], ["Ag", 4.115, 5.232, 7.198], ["Ag", 7.406, 1.431, 7.198], ["Ag", 1.918, 3.333, 7.197], ["Ag", 2.468, 0.483, 7.195], ["Ag", 4.662, 2.381, 7.197], ["Ag", 7.405, 5.868, 9.559], ["Ag", 10.151, 4.921, 9.567], ["Ag", 5.76, 1.117, 9.568], ["Ag", 7.95, 3.016, 9.571], ["Ag", 3.012, 2.073, 9.569], ["Ag", 0.826, 0.169, 9.57], ["Ag", 5.211, 3.964, 9.571], ["Ag", 4.101, 0.813, 11.92], ["Ag", 8.507, 4.603, 11.921], ["Ag", 5.762, 5.542, 11.933], ["Ag", 10.717, 6.511, 11.942], ["Ag", 3.565, 3.663, 11.947], ["Ag", 6.299, 2.691, 11.953], ["Ag", 1.363, 1.762, 11.957], ["Ag", 9.056, 6.234, 14.234], ["Ag", 2.434, 0.436, 14.285], ["Ag", 6.907, 4.255, 14.29], ["Ag", 1.948, 3.362, 14.326], ["Ag", 4.601, 2.394, 14.332], ["Ag", 4.136, 5.247, 14.349], ["Ag", 7.39, 1.467, 14.37], ["Ag", 3.492, 3.909, 16.767], ["Ag", 8.382, 2.983, 16.787], ["Ag", 0.222, 0.122, 16.799], ["Ag", 5.731, 2.001, 16.818], ["Ag", 6.2, 4.934, 16.836], ["Ag", 2.994, 1.126, 16.856], ["Ag", 8.972, 5.791, 16.901], ["Ag", 5.135, 3.611, 19.18], ["Ag", 2.39, 2.684, 19.186], ["Ag", 7.341, 1.711, 19.191], ["Ag", 10.645, 5.512, 19.196], ["Ag", 5.695, 6.478, 19.205], ["Ag", 7.87, 4.558, 19.213], ["Ag", 4.6, 0.77, 19.22], ["Ag", 1.304, 1.407, 21.566], ["Ag", 4.043, 2.356, 21.567], ["Ag", 4.598, 5.202, 21.566], ["Ag", 6.783, 3.299, 21.567], ["Ag", 9.531, 4.255, 21.568], ["Ag", 6.244, 0.451, 21.571], ["Ag", 7.337, 6.154, 21.577], ["Ag", 8.984, 5.839, 23.945], ["Ag", 0.208, 0.139, 23.942], ["Ag", 2.948, 1.09, 23.944], ["Ag", 5.691, 2.038, 23.943], ["Ag", 8.434, 2.989, 23.942], ["Ag", 3.498, 3.94, 23.942], ["Ag", 6.24, 4.888, 23.944]], "upper_crystal": {"fills_the_heights_above_A": 25.124, "vectors_A": [[2.1942, -1.9003, 0.0], [2.7428, 0.9501, 0.0], [1.6457, -0.3167, 2.3701]], "atoms_A": [["Ag", 7.338, 6.158, 21.569]]}}, "run_times": ["r²SCAN relaxation between two leads, in our DFT code (105 atoms): 392 s on 32 vCPUs (Intel Xeon).", "r²SCAN transmission in our DFT code (147 atoms): 314 s on one H100.", "PBEsol transmission in our DFT code (147 atoms): 262 s on one H100.", "LAK transmission in our DFT code (147 atoms): 457 s on one H100."]}